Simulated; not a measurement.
{"formula": "La4NiO8", "space_group": "Cmmm", "property": "band gap", "method": {"name": "HSE06, without phonons or spin–orbit coupling, but for the values that name the coupling", "program": "dft", "known_error": "In our tests on eight compounds of Cr, Fe, Co or Ni without moments, HSE06's gap was always wider than the measured one, by 0.5 to 2.3 eV, about as much as it lay above plain r²SCAN's."}, "notes": ["If this gap lies between the filled and the empty d levels of Ni, HSE06 may overstate it, since in pyrite it sets such levels over 1 eV farther apart than GW does (Zhang and Jiang, 2021, Front. Chem. 9, 747972).", "HSE06's band edges were sought on its k-mesh, at points where the ground state's bands lie at or near their edges, and where its own levels pointed to a narrower gap. So a place that symmetry doesn't fix is usually taken from those bands, and is only rough.", "Coordinates of k are in the reciprocal axes of the conventional cell."], "structure": {"cell": {"a": 5.307, "b": 12.716, "c": 5.315}, "sites": [["La", "4i", 0, 0.3674, 0], ["La", "4j", 0, 0.1336, 0.5], ["Ni", "2a", 0, 0, 0], ["O", "4i", 0, 0.157, 0], ["O", "4j", 0, 0.3123, 0.5], ["O", "8o", 0.2484, 0, 0.2373]], "relaxed_in": "r²SCAN+U (U = 2.4 eV on Ni)", "starting_structure": "a calculated one from the Alexandria database"}, "values": {"band_gap_eV": 2.18, "gap_type": "indirect", "valence_top_at": "near k = (0, 1, 0.33)", "conduction_bottom_at": "zone-boundary point k = (0, 0, 0.5)", "least_direct_gap_eV": 2.23, "least_direct_gap_at": "zone-boundary point k = (0, 0, 0.5)", "band_gap_with_spin_orbit_eV": 2.18}, "ground_state": {"method": "r²SCAN+U", "program": "dft", "energy_above_hull_meV_per_atom": 81, "band_gap_eV": 1.11, "magnetic_order": "none"}, "notes_on_the_results": {"notes": ["Spin–orbit coupling doesn't change the gap in r²SCAN on this structure, and so is taken not to change HSE06's."]}, "run_times": {"this_property": ["HSE06 single point with band energies (13 atoms, 90 k-points, bands at 3 k-points): 22 s on 16 vCPUs (AMD EPYC).", "r²SCAN single point, 2 runs (13 atoms): 9 s (75 k-points) and 14 s (200 k-points) on 4 vCPUs (AMD EPYC).", "r²SCAN single point with band energies, 2 runs (13 atoms, 75 k-points): 10 s (bands at 14 k-points) and 16 s (bands at 63 k-points) on 4 vCPUs (AMD EPYC).", "r²SCAN+SOC single point with band energies (13 atoms, 75 k-points, with a search for the band edges over many further k-points): 15 s on 16 vCPUs (AMD EPYC).", "Together these used 13 vCPU-minutes.", "Of these, the runs added for a hybrid functional (methods run: HSE06) used 5.9 vCPU-minutes.", "Of these, the runs added for a study of the band edges with spin–orbit coupling (methods run: r²SCAN, r²SCAN+SOC) used 7.3 vCPU-minutes.", "A calculation may also rest on runs that weren't added for it."]}}